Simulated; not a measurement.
{"formula": "InSn4Bi", "space_group": "C2/m", "property": "relaxed structure and formation energy", "method": {"name": "r²SCAN", "program": "dft", "known_error": "On alloys and other crystals with few anions or none in our tests, it missed measured formation enthalpies by 0.05 eV per atom and volumes by 1.5% on average. Its competing phases and elements may have used one too. Put on one zero, their energies agreed within 0.13 meV per atom in nine of ten, but about one magnetic run in fifty ended in another state."}, "notes": ["A learned potential took the relaxation's first steps, and DFT finished it. No distortion of lower symmetry was looked for, except any that an order of spins or orbitals brings, so the crystal may be unstable against one.", "The values with spin–orbit coupling rest on a further run, with no atom moved. All the others leave it out.", "The hull is built from a list of measured and predicted phases of these elements, in the same method. Most of those were relaxed by a learned potential and then loosely by DFT, which in a few left the potential's cell as it was.", "Without spin–orbit coupling, which lowers free atoms of Tl, Pb, Bi and Po, the cohesive energy is too high.", "The states at the Fermi level are averaged over about 0.1 eV.", "A label such as Sn1 counts that element's sites, in the structure's order.", "The formation energy is relative to tetragonal In, grey Sn and rhombohedral Bi.", "Our list of phases has no other structure of this formula, so none was compared.", "r²SCAN puts grey tin, the reference for Sn, about 0.1 eV per atom too far below white tin, the metal (against the real difference in Mehl et al., arXiv:2010.07168). So a metal's formation energy can be about 0.1 eV too high for each Sn atom, as our fit to measured intermetallics also finds, with a wide scatter. That changes its energy above the hull only where elemental Sn is a competing phase."], "values": {"formation_energy_eV_per_atom": 0.19, "energy_above_hull_meV_per_atom": 219, "cohesive_energy_eV_per_atom": 2.76, "band_gap_eV": 0.0, "states_at_fermi_level_per_eV_per_atom": 0.48, "unenhanced_sommerfeld_coefficient_mJ_per_K2_per_mol_of_atoms": 1.14, "density_g_per_cm3": 7.79, "volume_Å3_per_atom": 28.38, "magnetic_order": "none", "formation_energy_with_spin_orbit_eV_per_atom": 0.194, "band_gap_with_spin_orbit_eV": 0.0, "states_at_fermi_level_with_spin_orbit_per_eV_per_atom": 0.48, "dimensions_of_bonding": 3, "is_polar": false, "nearest_neighbours_Å": {"Sn–Sn": 3.13, "In–Sn": 3.18, "Sn–Bi": 3.31}, "neighbours": {"In": "8 Sn (4 at 3.18, 2 at 3.23 and 2 at 3.56 Å) and 2 Bi at 3.50 Å", "Sn1": "4 Sn (1 at 3.13 and 3 at 3.34 Å), 3 Bi (1 at 3.31 and 2 at 3.33 Å) and 1 In at 3.56 Å", "Sn2": "5 Sn (1 at 3.13, 1 at 3.27 and 3 at 3.34 Å) and 3 In (2 at 3.18 and 1 at 3.23 Å)", "Bi": "6 Sn (2 at 3.31 and 4 at 3.33 Å) and 2 In at 3.50 Å"}, "lowest_mixture_of_other_formulas": [{"formula": "Sn", "share_of_atoms": 0.667}, {"formula": "InBi", "space_group": "F-43m", "share_of_atoms": 0.333, "formation_energy_eV_per_atom": -0.087, "structure_is_from": "the Materials Project"}], "energy_above_that_mixture_meV_per_atom": 219}, "structure": {"cell": {"a": 8.954, "b": 5.446, "c": 7.004, "beta": 94.39}, "sites": [["In", "2a", 0, 0, 0], ["Sn", "4i", 0.33, 0, 0.3178], ["Sn", "4i", 0.3389, 0, 0.8726], ["Bi", "2c", 0, 0, 0.5]], "relaxed_in": "r²SCAN", "before_relaxation": {"source": "a calculated one from the Alexandria database", "space_group": "C2/m", "cell": {"a": 8.867, "b": 5.811, "c": 6.731, "beta": 99.62}, "sites": [["In", "2a", 0, 0, 0], ["Sn", "4i", 0.3354, 0, 0.3231], ["Sn", "4i", 0.3354, 0, 0.8356], ["Bi", "2c", 0, 0, 0.5]]}}, "notes_on_the_results": {"notes": ["The InBi in the mixture lies 63 meV per atom below a measured form, which is in space group P4/nmm (COD 9008957).", "No moments survive from a start with parallel spins."]}, "run_times": {"relaxation_and_ground_state": ["The learned potential PET-MAD, first guess at the structure, which DFT may not use (6 atoms): 12 s on 4 vCPUs (Intel Xeon).", "r²SCAN single point, 2 runs (6 atoms): 11 s (60 k-points, spin-polarised) and 15 s (576 k-points) on 4 vCPUs.", "r²SCAN single point (6 atoms, 192 k-points, spin-polarised, light settings): 3 s on one H100 GPU.", "r²SCAN single point (6 atoms, 192 k-points, light settings): 5 s on 16 vCPUs (Intel Xeon).", "r²SCAN relaxation, 2 runs (6 atoms): 37 s (576 k-points, 7 steps) and 91 s (245 k-points, 17 steps) on 4 vCPUs.", "r²SCAN relaxation (6 atoms, 245 k-points, 2 steps): 8 s on 16 vCPUs (AMD EPYC).", "r²SCAN single point with band energies (6 atoms, 288 k-points, bands at 369 k-points): 38 s on 4 vCPUs (Intel Xeon 6975P-C).", "r²SCAN single point with density of states (6 atoms, 147 k-points, 1,176-point k-mesh for the density of states): 14 s on 4 vCPUs (Intel Xeon 6975P-C).", "r²SCAN+SOC single point with density of states (6 atoms, 147 k-points, 1,176-point k-mesh for the density of states): 3 s on one H100 GPU.", "Together these used 18 vCPU-minutes and 6 s of an H100."]}}